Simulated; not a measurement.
{"formula": "MgTi2V", "space_group": "P4/mmm", "property": "Bader charges", "method": {"name": "r²SCAN, with Bader's analysis of the density", "program": "our DFT code", "known_error": "In our tests on over 100 crystals, our DFT code's and VASP's mean charges of an element differed by 0.01 e in the median, and by about 0.3 e at most, in perchlorates, where our DFT code's match a calculation with all the electrons."}, "notes": ["A Bader charge is not an oxidation state: in a salt it's usually smaller, and in an alloy it also counts how the atoms share the space.", "Our own script averages the atoms' charges, and gives any maximum of the density on a bond between two like atoms of a non-metal or metalloid to those atoms.", "Electrons between the atoms, as in an electride, count as an atom's unless the density has a maximum there.", "The remaining notes are on the crystal's structure and ground state.", "r²SCAN can give a metal moments that are too large, or that the real one lacks, and can choose the wrong order."], "caution": "Some of these results are doubtful; see the notes after them.", "structure": {"cell": {"a": 3.16, "c": 7.132}, "sites": [["Mg", "1a", 0, 0, 0], ["Ti", "2h", 0.5, 0.5, 0.2893], ["V", "1b", 0, 0, 0.5]], "relaxed_in": "r²SCAN", "starting_structure": "a calculated one from the Alexandria database"}, "values": {"mean_charges_e": {"Mg": null, "Ti": 0.1, "V": -1.1}, "mean_basin_volumes_Å3": {"Mg": 8.8, "Ti": 19.2, "V": 21.5}, "electrons_outside_the_atoms_per_formula_unit": null}, "ground_state": {"method": "r²SCAN", "program": "our DFT code", "energy_above_hull_meV_per_atom": 79, "magnetic_order": "ferromagnetic"}, "notes_on_the_results": {"notes": ["The density has maxima away from the nuclei, whose 0.30 electrons per formula unit belong to no atom.", "Some are so faint that a small change of the density could remove them. Mg has +1.20 e with them and about +0.90 without, so its charge is not settled.", "The basins leave out 4% of the cell, where the density is under 0.001 electrons per bohr³ or belongs to no atom."]}, "run_times": {"this_property": ["Our DFT code, r²SCAN single point with Bader charges (4 atoms, 2,904 k-points, spin-polarised): 2.2 min on 4 vCPUs (Intel Xeon)."]}}